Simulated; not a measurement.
{"formula": "SrAs2O4", "space_group": "C2", "property": "band gap under pressure", "method": {"name": "r²SCAN+rVV10, from cells of slightly less and more volume with the shape and atoms relaxed, at 0 K", "program": "dft", "known_error": "In our tests of r²SCAN on nine mostly stiff crystals without moments, the gap's dE/d ln V was on average 1.0 eV from the measured one and its dE/dP 7 meV per GPa, though a soft crystal's error per GPa can be many times that."}, "notes": ["Its molecules, chains or layers are only weakly bound to one another, so the modulus, and any slope per GPa, is rough.", "The remaining notes are on the crystal's structure and ground state.", "The gap in r²SCAN+rVV10 is typically 20 to 30% too narrow, by our tests."], "caution": "Some of these results are doubtful; see the notes after them.", "values": {"gap_slope_with_pressure_meV_per_GPa": -78.7, "gap_slope_with_log_volume_eV": 1.36, "least_direct_gap_slope_with_log_volume_eV": 0.88, "hydrostatic_bulk_modulus_GPa": 17.2}, "structure": {"cell": {"a": 17.57, "b": 4.435, "c": 6.315, "beta": 93.12}, "sites": [["Sr", "4c", 0.2462, 0, 0.2501], ["As", "4c", 0.0954, 0.4641, 0.4253], ["As", "4c", 0.0915, 0.9651, 0.7835], ["O", "4c", 0.1049, 0.5706, 0.7074], ["O", "4c", 0.1067, 0.0702, 0.5047], ["O", "4c", 0.1821, 0.0103, 0.8969], ["O", "4c", 0.1896, 0.5083, 0.3677]], "relaxed_in": "r²SCAN+rVV10", "starting_structure": "a guess, made by putting other elements into another crystal's structure, and relaxing or resizing it with learned potentials"}, "ground_state": {"method": "r²SCAN+rVV10", "program": "dft", "energy_above_hull_meV_per_atom": 13, "band_gap_eV": 4.15, "magnetic_order": "none"}, "notes_on_the_results": {"notes": ["With 2% less and more volume (steps of 0.02 in ln V), and the shape and atoms relaxed, the pressure changes by +0.35 and −0.33 GPa, which is a bulk modulus of 17.2 GPa. Each 1% of volume changes a by 0.36%, b by 0.08% and c by 0.58%, and the angles too.", "The r²SCAN+rVV10 gap changes by −24 meV when squeezed and by +30 meV when stretched, so dE/d ln V is 1.36 eV and dE/dP is −78.7 meV per GPa.", "The least direct gap changes by −14 meV when squeezed and by +21 meV when stretched, so its dE/d ln V is 0.88 eV and its dE/dP is −50.9 meV per GPa.", "In this method a strain lowers the structure's energy, so it is mechanically unstable, and these results are for it with its symmetry kept.", "A slope of under 1 eV in the volume is within the method's error, so even its sign is unsure.", "The remaining notes are on the crystal's structure and ground state.", "Learned potentials relaxed some other structures of this formula and put them higher, and DFT didn't calculate them, so one may still be lower."]}, "run_times": {"this_property": ["r²SCAN+rVV10 relaxation in a fixed cell, 9 runs (14 atoms, 162 k-points): from 15 s (1 step) to 41 s (6 steps) on 16 vCPUs (AMD EPYC), summing to 4.5 min.", "r²SCAN+rVV10 single point with band energies, 3 runs (14 atoms, bands at 37 k-points): from 9 s (48 k-points) to 9 s (36 k-points) on 16 vCPUs (AMD EPYC), summing to 27 s.", "Together these used 79 vCPU-minutes."]}}